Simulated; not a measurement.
{"formula": "Ge", "space_group": "Fd-3m", "property": "the elastic constants, and the bulk, shear and Young's moduli", "method": {"name": "small strains, starting from the crystal as relaxed in PBE", "program": "our DFT code", "run_in": "PBE", "as_run": ["Our DFT code strained the relaxed crystal, in PBE."], "in_general": "The cell is strained slightly along each independent direction, its atoms are relaxed, and the elastic constants are read from the stresses, in the ground state's own method and magnetic order. The moduli are Hill's means for a dense polycrystal at 0 K. They say how a perfect crystal gives at first, and nothing of when it yields or breaks. Our DFT code, VASP or ABINIT gives the forces and stresses, and our own scripts fit the constants to them. Outside our DFT code they also relax the atoms, and they correct VASP's stress for its cutoff."}, "notes": ["Our DFT code strained the relaxed crystal, in PBE."], "structure": {"origin_choice": 2, "cell": {"a": 5.761}, "sites": [["Ge", "8a", 0.125, 0.125, 0.125]], "relaxed_in": "PBE", "starting_structure": "a measured one from the Crystallography Open Database"}, "values": {"bulk_modulus_in_GPa": 59, "shear_modulus_in_GPa": 45, "Young's_modulus_in_GPa": 109}, "notes_on_the_results": {"notes": ["Elastic constants in GPa (atoms relaxed under strains of about 2%): C₁₁ = 104, C₁₂ = 36.7, C₄₄ = 55.6.", "A polycrystal, by Hill's mean: bulk modulus 59.1 GPa, shear modulus 45.4 GPa, Young's modulus 109 GPa, Poisson's ratio 0.19."]}, "run_times": {"this_calculation": ["Our DFT code, PBE relaxation in a fixed cell for the elastic constants, 2 runs (2 atoms, 20×20×20 k-mesh, 3 steps): 9 to 12 s each on 16 vCPUs."]}}